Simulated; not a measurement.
{"material": "amorphous Hf₀.₆Ho₀.₄O₁.₈ on GaN", "family": "amorphous insulators on GaN and silicon carbide", "design": {"channel": "GaN", "host": "Hf", "guest": "Ho", "share": 0.4, "nitrogen": 0}, "what": "one periodic stack of amorphous Hf₀.₆Ho₀.₄O₁.₈ and GaN(0001), with two interfaces", "formula": "Ga120Hf21Ho14H18N120O72", "method": "Quenched from the melt with the learned potential PET-MAD, and partly relaxed in r²SCAN (our DFT code) with the channel's inner planes held. The barriers use this stack's line-up, HSE06 edges for the channel, and dielectric-dependent PBE0 edges for the vibrating glass. The channel is two mirrored halves, whose backs are capped with hydrogen and face each other across a gap.", "check_against_measurements": {"summary": "Barriers for holes were compared with 18 photoemission values from three groups, mostly of simple oxides on GaN. A change of insulator within one group's values was 0.63 eV off, against 1.03 eV for predicting no change, but among the metal oxides alone it was hardly better than predicting no change. Barriers for electrons failed the same check (1.6 eV off, no better than no change), and oxynitrides, the interface's own dipole and the other properties are unchecked.", "properties": {"barrier for holes": {"bar": "missed, with an error in a change of 0.63 eV, where 0.5 was allowed and predicting no change gives 1.03", "least_change_taken_as_resolved": "0.65 eV"}}, "failed": {"barrier for electrons": "an error in a change of 1.63 eV, against a bar of 0.50 and 1.60 for predicting no change"}}, "known_limit": "Against 12 measured cases on GaN and SiC, ten of this method's conduction edges were within about 0.8 eV, as often high as low. MgO's was about 3 eV too low, and that of an oxide of Al and Ti 1.5 eV too high. So a change in the barrier for electrons between insulators was no better than predicting none. Where our DFT code holds a lanthanide's 4f shell in the core, it uses pslibrary's PAW files with an added f projector. That projector was set by agreement with VASP, so a repeat in VASP isn't wholly independent.", "caveats": ["The learned potential treated Ho as Y. DFT has Ho with its 4f shell in the core, so the edges leave out any 4f levels.", "By our own rule, a cell is partly crystallised if its cations' strongest Bragg peak is over half a perfect crystal's. Glassy ones have 0.15 to 0.4 of it, and some lie between.", "The hybrid's gaps of these glasses can miss those of real films by about 2 eV either way. Silica's is 9.9 eV against a measured 8.9 (Afanas'ev and Stesmans, 2000), and MgO's barriers on GaN are 2.3 eV for holes and 0.1 for electrons, against a measured 1.2 and 2.8 (Supardan and colleagues, 2019)."], "against_photoemission": "This very pair wasn't compared. In the check's HfO₂ on GaN, the barrier for holes is 0.31 eV above the median of 2 series of measurements (whose values span 1.3 eV). This design may miss by another amount.", "quench_ps": 13.8, "partly_crystallised": false, "strongest_bragg_peak_of_the_cations": 0.321, "barriers_ev": {"electrons": 1.627, "holes": 1.209}, "r2scan_gap_at_one_k_point_ev": 2.423, "largest_force_left_ev_angstrom": 0.044, "structure_from_learned_potential": {"lattice_angstrom": [[9.567, 5.524, 0.0], [-9.567, 5.524, 0.0], [0.0, 0.0, 44.758]], "sites_fractional": [["Ga", 0.0039, 0.5057, 0.6268], ["Ga", 0.1697, 0.8369, 0.6292], ["Ga", 0.0031, 0.0034, 0.6278], ["Ga", 0.171, 0.3392, 0.6278], ["Ga", 0.3378, 0.6712, 0.6261], ["Ga", 0.337, 0.1711, 0.6194], ["Ga", 0.5094, 0.5103, 0.6304], ["Ga", 0.671, 0.8472, 0.6275], ["Ga", 0.4962, 0.0013, 0.6272], ["Ga", 0.6729, 0.334, 0.6264], ["Ga", 0.8344, 0.6699, 0.6251], ["Ga", 0.8467, 0.1723, 0.6275], ["N", 0.1714, 0.6744, 0.6125], ["N", 0.3322, 0.0023, 0.6117], ["N", 0.1696, 0.1715, 0.6128], ["N", 0.3403, 0.5019, 0.6134], ["N", 0.5008, 0.8392, 0.6119], ["N", 0.5052, 0.3398, 0.6135], ["N", 0.6687, 0.6761, 0.6129], ["N", 0.8411, 0.0054, 0.612], ["N", 0.6715, 0.1652, 0.6138], ["N", 0.8359, 0.5024, 0.6117], ["N", 0.0048, 0.8378, 0.6132], ["N", 0.0062, 0.3393, 0.6121], ["Ga", 0.1673, 0.6678, 0.5692], ["Ga", 0.3328, 0.9981, 0.568], ["Ga", 0.1649, 0.1672, 0.5684], ["Ga", 0.3346, 0.5, 0.5696], ["Ga", 0.5002, 0.8338, 0.5689], ["Ga", 0.5026, 0.3367, 0.5686], ["Ga", 0.6664, 0.6681, 0.5694], ["Ga", 0.8339, 0.0004, 0.569], ["Ga", 0.6676, 0.1658, 0.5696], ["Ga", 0.8344, 0.5005, 0.5686], ["Ga", 0.0013, 0.8342, 0.5694], ["Ga", 0.0005, 0.334, 0.569], ["N", 0.0, 0.5, 0.5545], ["N", 0.1667, 0.8333, 0.5545], ["N", 0.0, 0.0, 0.5545], ["N", 0.1667, 0.3333, 0.5545], ["N", 0.3333, 0.6667, 0.5545], ["N", 0.3333, 0.1667, 0.5545], ["N", 0.5, 0.5, 0.5545], ["N", 0.6667, 0.8333, 0.5545], ["N", 0.5, 0.0, 0.5545], ["N", 0.6667, 0.3333, 0.5545], ["N", 0.8333, 0.6667, 0.5545], ["N", 0.8333, 0.1667, 0.5545], ["Ga", 0.0, 0.5, 0.5108], ["Ga", 0.1667, 0.8333, 0.5108], ["Ga", 0.0, 0.0, 0.5108], ["Ga", 0.1667, 0.3333, 0.5108], ["Ga", 0.3333, 0.6667, 0.5108], ["Ga", 0.3333, 0.1667, 0.5108], ["Ga", 0.5, 0.5, 0.5108], ["Ga", 0.6667, 0.8333, 0.5108], ["Ga", 0.5, 0.0, 0.5108], ["Ga", 0.6667, 0.3333, 0.5108], ["Ga", 0.8333, 0.6667, 0.5108], ["Ga", 0.8333, 0.1667, 0.5108], ["N", 0.1667, 0.6667, 0.4965], ["N", 0.3333, 1.0, 0.4965], ["N", 0.1667, 0.1667, 0.4965], ["N", 0.3333, 0.5, 0.4965], ["N", 0.5, 0.8333, 0.4965], ["N", 0.5, 0.3333, 0.4965], ["N", 0.6667, 0.6667, 0.4965], ["N", 0.8333, 1.0, 0.4965], ["N", 0.6667, 0.1667, 0.4965], ["N", 0.8333, 0.5, 0.4965], ["N", 0.0, 0.8333, 0.4965], ["N", 1.0, 0.3333, 0.4965], ["Ga", 0.1667, 0.6667, 0.4528], ["Ga", 0.3333, 1.0, 0.4528], ["Ga", 0.1667, 0.1667, 0.4528], ["Ga", 0.3333, 0.5, 0.4528], ["Ga", 0.5, 0.8333, 0.4528], ["Ga", 0.5, 0.3333, 0.4528], ["Ga", 0.6667, 0.6667, 0.4528], ["Ga", 0.8333, 1.0, 0.4528], ["Ga", 0.6667, 0.1667, 0.4528], ["Ga", 0.8333, 0.5, 0.4528], ["Ga", 0.0, 0.8333, 0.4528], ["Ga", 1.0, 0.3333, 0.4528], ["N", 0.0, 0.5, 0.4385], ["N", 0.1667, 0.8333, 0.4385], ["N", 0.0, 0.0, 0.4385], ["N", 0.1667, 0.3333, 0.4385], ["N", 0.3333, 0.6667, 0.4385], ["N", 0.3333, 0.1667, 0.4385], ["N", 0.5, 0.5, 0.4385], ["N", 0.6667, 0.8333, 0.4385], ["N", 0.5, 0.0, 0.4385], ["N", 0.6667, 0.3333, 0.4385], ["N", 0.8333, 0.6667, 0.4385], ["N", 0.8333, 0.1667, 0.4385], ["Ga", 0.0, 0.5, 0.3948], ["Ga", 0.1667, 0.8333, 0.3948], ["Ga", 0.0, 0.0, 0.3948], ["Ga", 0.1667, 0.3333, 0.3948], ["Ga", 0.3333, 0.6667, 0.3948], ["Ga", 0.3333, 0.1667, 0.3948], ["Ga", 0.5, 0.5, 0.3948], ["Ga", 0.6667, 0.8333, 0.3948], ["Ga", 0.5, 0.0, 0.3948], ["Ga", 0.6667, 0.3333, 0.3948], ["Ga", 0.8333, 0.6667, 0.3948], ["Ga", 0.8333, 0.1667, 0.3948], ["N", 0.1667, 0.6667, 0.3805], ["N", 0.3333, 1.0, 0.3805], ["N", 0.1667, 0.1667, 0.3805], ["N", 0.3333, 0.5, 0.3805], ["N", 0.5, 0.8333, 0.3805], ["N", 0.5, 0.3333, 0.3805], ["N", 0.6667, 0.6667, 0.3805], ["N", 0.8333, 1.0, 0.3805], ["N", 0.6667, 0.1667, 0.3805], ["N", 0.8333, 0.5, 0.3805], ["N", 0.0, 0.8333, 0.3805], ["N", 1.0, 0.3333, 0.3805], ["H", 0.3333, 1.0, 0.3577], ["H", 0.1667, 0.1667, 0.3577], ["H", 0.3333, 0.5, 0.3577], ["H", 0.5, 0.8333, 0.3577], ["H", 0.6667, 0.6667, 0.3577], ["H", 0.6667, 0.1667, 0.3577], ["H", 0.8333, 0.5, 0.3577], ["H", 0.0, 0.8333, 0.3577], ["H", 1.0, 0.3333, 0.3577], ["Ga", 0.9999, 0.5012, 0.0006], ["Ga", 0.1721, 0.8404, 0.9989], ["Ga", 0.995, 0.9906, 0.999], ["Ga", 0.1666, 0.3312, 0.007], ["Ga", 0.3305, 0.6665, 0.9975], ["Ga", 0.3426, 0.1694, 0.9993], ["Ga", 0.5007, 0.4975, 0.0001], ["Ga", 0.6641, 0.827, 0.9986], ["Ga", 0.5015, 0.9984, 0.0006], ["Ga", 0.6699, 0.3306, 0.0001], ["Ga", 0.8296, 0.6579, 0.0012], ["Ga", 0.8306, 0.1624, 0.9988], ["N", 0.168, 0.6696, 0.0135], ["N", 0.3361, 0.0017, 0.015], ["N", 0.1674, 0.1622, 0.0123], ["N", 0.3328, 0.5006, 0.014], ["N", 0.4982, 0.8286, 0.0134], ["N", 0.5044, 0.3347, 0.015], ["N", 0.6638, 0.664, 0.0151], ["N", 0.8311, 0.9964, 0.0136], ["N", 0.667, 0.1641, 0.0148], ["N", 0.8335, 0.4949, 0.0157], ["N", 0.0007, 0.8279, 0.0143], ["N", 0.9991, 0.3311, 0.0141], ["Ga", 0.1674, 0.6679, 0.0573], ["Ga", 0.3337, 0.9997, 0.058], ["Ga", 0.1667, 0.1639, 0.058], ["Ga", 0.3353, 0.5024, 0.0583], ["Ga", 0.5001, 0.8326, 0.0573], ["Ga", 0.5012, 0.3338, 0.058], ["Ga", 0.6665, 0.6669, 0.0581], ["Ga", 0.8325, 0.9992, 0.0573], ["Ga", 0.6665, 0.1665, 0.058], ["Ga", 0.833, 0.4994, 0.0585], ["Ga", 0.0005, 0.8321, 0.0577], ["Ga", 0.9979, 0.333, 0.0585], ["N", 0.0, 0.5, 0.0723], ["N", 0.1667, 0.8333, 0.0723], ["N", 0.0, 0.0, 0.0723], ["N", 0.1667, 0.3333, 0.0723], ["N", 0.3333, 0.6667, 0.0723], ["N", 0.3333, 0.1667, 0.0723], ["N", 0.5, 0.5, 0.0723], ["N", 0.6667, 0.8333, 0.0723], ["N", 0.5, 0.0, 0.0723], ["N", 0.6667, 0.3333, 0.0723], ["N", 0.8333, 0.6667, 0.0723], ["N", 0.8333, 0.1667, 0.0723], ["Ga", 0.0, 0.5, 0.1161], ["Ga", 0.1667, 0.8333, 0.1161], ["Ga", 0.0, 0.0, 0.1161], ["Ga", 0.1667, 0.3333, 0.1161], ["Ga", 0.3333, 0.6667, 0.1161], ["Ga", 0.3333, 0.1667, 0.1161], ["Ga", 0.5, 0.5, 0.1161], ["Ga", 0.6667, 0.8333, 0.1161], ["Ga", 0.5, 0.0, 0.1161], ["Ga", 0.6667, 0.3333, 0.1161], ["Ga", 0.8333, 0.6667, 0.1161], ["Ga", 0.8333, 0.1667, 0.1161], ["N", 0.1667, 0.6667, 0.1304], ["N", 0.3333, 1.0, 0.1304], ["N", 0.1667, 0.1667, 0.1304], ["N", 0.3333, 0.5, 0.1304], ["N", 0.5, 0.8333, 0.1304], ["N", 0.5, 0.3333, 0.1304], ["N", 0.6667, 0.6667, 0.1304], ["N", 0.8333, 1.0, 0.1304], ["N", 0.6667, 0.1667, 0.1304], ["N", 0.8333, 0.5, 0.1304], ["N", 0.0, 0.8333, 0.1304], ["N", 1.0, 0.3333, 0.1304], ["Ga", 0.1667, 0.6667, 0.1741], ["Ga", 0.3333, 1.0, 0.1741], ["Ga", 0.1667, 0.1667, 0.1741], ["Ga", 0.3333, 0.5, 0.1741], ["Ga", 0.5, 0.8333, 0.1741], ["Ga", 0.5, 0.3333, 0.1741], ["Ga", 0.6667, 0.6667, 0.1741], ["Ga", 0.8333, 1.0, 0.1741], ["Ga", 0.6667, 0.1667, 0.1741], ["Ga", 0.8333, 0.5, 0.1741], ["Ga", 0.0, 0.8333, 0.1741], ["Ga", 1.0, 0.3333, 0.1741], ["N", 0.0, 0.5, 0.1884], ["N", 0.1667, 0.8333, 0.1884], ["N", 0.0, 0.0, 0.1884], ["N", 0.1667, 0.3333, 0.1884], ["N", 0.3333, 0.6667, 0.1884], ["N", 0.3333, 0.1667, 0.1884], ["N", 0.5, 0.5, 0.1884], ["N", 0.6667, 0.8333, 0.1884], ["N", 0.5, 0.0, 0.1884], ["N", 0.6667, 0.3333, 0.1884], ["N", 0.8333, 0.6667, 0.1884], ["N", 0.8333, 0.1667, 0.1884], ["Ga", 0.0, 0.5, 0.2321], ["Ga", 0.1667, 0.8333, 0.2321], ["Ga", 0.0, 0.0, 0.2321], ["Ga", 0.1667, 0.3333, 0.2321], ["Ga", 0.3333, 0.6667, 0.2321], ["Ga", 0.3333, 0.1667, 0.2321], ["Ga", 0.5, 0.5, 0.2321], ["Ga", 0.6667, 0.8333, 0.2321], ["Ga", 0.5, 0.0, 0.2321], ["Ga", 0.6667, 0.3333, 0.2321], ["Ga", 0.8333, 0.6667, 0.2321], ["Ga", 0.8333, 0.1667, 0.2321], ["N", 0.1667, 0.6667, 0.2464], ["N", 0.3333, 1.0, 0.2464], ["N", 0.1667, 0.1667, 0.2464], ["N", 0.3333, 0.5, 0.2464], ["N", 0.5, 0.8333, 0.2464], ["N", 0.5, 0.3333, 0.2464], ["N", 0.6667, 0.6667, 0.2464], ["N", 0.8333, 1.0, 0.2464], ["N", 0.6667, 0.1667, 0.2464], ["N", 0.8333, 0.5, 0.2464], ["N", 0.0, 0.8333, 0.2464], ["N", 1.0, 0.3333, 0.2464], ["H", 0.3333, 1.0, 0.2692], ["H", 0.1667, 0.1667, 0.2692], ["H", 0.3333, 0.5, 0.2692], ["H", 0.5, 0.8333, 0.2692], ["H", 0.6667, 0.6667, 0.2692], ["H", 0.6667, 0.1667, 0.2692], ["H", 0.8333, 0.5, 0.2692], ["H", 0.0, 0.8333, 0.2692], ["H", 1.0, 0.3333, 0.2692], ["O", 0.5021, 0.8972, 0.7148], ["Hf", 0.3842, 0.0313, 0.9336], ["Hf", 0.917, 0.0631, 0.8765], ["O", 0.4703, 0.4683, 0.9595], ["Ho", 0.5893, 0.2189, 0.8699], ["O", 0.6635, 0.8914, 0.6666], ["O", 0.5233, 0.0251, 0.8402], ["O", 0.9025, 0.232, 0.7902], ["O", 0.0167, 0.0173, 0.669], ["Ho", 0.1463, 0.6755, 0.9328], ["O", 0.5661, 0.4403, 0.7306], ["O", 0.4347, 0.2338, 0.9053], ["O", 0.819, 0.8083, 0.7901], ["O", 0.8477, 0.1728, 0.8981], ["Ho", 0.8591, 0.3443, 0.9286], ["Hf", 0.8278, 0.7867, 0.937], ["O", 0.315, 0.4172, 0.8302], ["Hf", 0.0888, 0.2706, 0.8063], ["O", 0.2166, 0.2435, 0.7251], ["O", 0.7117, 0.782, 0.7337], ["O", 0.4814, 0.5673, 0.7828], ["Hf", 0.1484, 0.4648, 0.8686], ["O", 0.2569, 0.7009, 0.7826], ["Hf", 0.1148, 0.6802, 0.754], ["O", 0.6905, 0.9437, 0.7886], ["O", 0.2909, 0.4525, 0.8947], ["O", 0.7834, 0.6206, 0.962], ["O", 0.5349, 0.0513, 0.9022], ["O", 0.4056, 0.0946, 0.7301], ["Hf", 0.322, 0.5994, 0.8085], ["O", 0.5547, 0.5305, 0.6712], ["Ho", 0.4554, 0.618, 0.9273], ["O", 0.4657, 0.0174, 0.6675], ["O", 0.7607, 0.2889, 0.836], ["O", 0.0716, 0.2492, 0.8534], ["O", 0.2102, 0.872, 0.9573], ["Hf", 0.7003, 0.4913, 0.6908], ["O", 0.9653, 0.9416, 0.96], ["O", 0.9934, 0.9934, 0.7276], ["O", 0.7745, 0.014, 0.8426], ["O", 0.823, 0.1665, 0.9584], ["Hf", 0.5712, 0.3913, 0.934], ["Hf", 0.0238, 0.1703, 0.6971], ["O", 0.9415, 0.7363, 0.9072], ["Hf", 0.4259, 0.8536, 0.868], ["O", 0.8729, 0.1731, 0.6686], ["Hf", 0.3576, 0.4192, 0.7467], ["Ho", 0.1039, 0.8885, 0.878], ["O", 0.9424, 0.6477, 0.8413], ["O", 0.8049, 0.91, 0.9053], ["O", 0.6528, 0.8034, 0.9567], ["O", 0.1648, 0.3343, 0.6693], ["Ho", 0.772, 0.6028, 0.875], ["O", 0.4957, 0.7607, 0.8303], ["Hf", 0.697, 0.8182, 0.824], ["Hf", 0.8675, 0.2886, 0.7465], ["O", 0.7176, 0.2989, 0.7228], ["Ho", 0.9024, 0.4729, 0.8104], ["O", 0.3479, 0.6597, 0.6666], ["Hf", 0.6934, 0.1069, 0.8128], ["Hf", 0.8292, 0.9537, 0.7565], ["O", 0.033, 0.5176, 0.6665], ["Hf", 0.1771, 0.5152, 0.6908], ["Ho", 0.5377, 0.7269, 0.6978], ["O", 0.8824, 0.8558, 0.8502], ["O", 0.1095, 0.0781, 0.8882], ["O", 0.3115, 0.6528, 0.9561], ["O", 0.0438, 0.4989, 0.899], ["O", 0.6703, 0.4349, 0.7884], ["O", 0.2738, 0.8662, 0.8977], ["O", 0.3534, 0.5474, 0.7187], ["O", 0.7212, 0.4026, 0.8995], ["O", 0.4705, 0.2969, 0.8454], ["Hf", 0.5063, 0.4321, 0.8126], ["O", 0.6439, 0.6078, 0.8353], ["O", 0.6788, 0.3326, 0.667], ["Ho", 0.6673, 0.0888, 0.6899], ["O", 0.6802, 0.3301, 0.9586], ["O", 0.9981, 0.5069, 0.96], ["O", 0.6289, 0.5831, 0.9113], ["O", 0.388, 0.1807, 0.9596], ["Ho", 0.7449, 0.6226, 0.759], ["Ho", 0.9899, 0.8266, 0.6957], ["O", 0.0466, 0.0831, 0.7874], ["O", 0.3919, 0.2722, 0.7756], ["O", 0.268, 0.6623, 0.8548], ["O", 0.1578, 0.8709, 0.7344], ["O", 0.9683, 0.4798, 0.763], ["O", 0.2076, 0.6874, 0.7152], ["O", 0.5062, 0.9927, 0.9592], ["O", 0.0317, 0.3489, 0.7184], ["O", 0.2135, 0.4112, 0.7764], ["O", 0.0968, 0.4631, 0.8227], ["Hf", 0.3328, 0.9068, 0.7037], ["O", 0.8244, 0.0971, 0.728], ["Ho", 0.1966, 0.0756, 0.753], ["Ho", 0.2941, 0.2748, 0.8734], ["Ho", 0.6767, 0.9921, 0.928], ["O", 0.8359, 0.6624, 0.6659], ["O", 0.6571, 0.1819, 0.7746], ["O", 0.5126, 0.7988, 0.8982], ["O", 0.8586, 0.6209, 0.7208], ["Hf", 0.555, 0.2605, 0.7522], ["Hf", 0.9845, 0.8158, 0.8159], ["O", 0.9722, 0.6964, 0.7812], ["O", 0.1791, 0.8608, 0.6706], ["O", 0.1673, 0.9373, 0.8314]]}, "structure_after_r2scan": {"lattice_angstrom": [[9.567, 5.524, 0.0], [-9.567, 5.524, 0.0], [0.0, 0.0, 44.758]], "sites_fractional": [["Ga", 0.0018, 0.5058, 0.6271], ["Ga", 0.1668, 0.8372, 0.6298], ["Ga", 0.001, 0.0041, 0.6286], ["Ga", 0.1685, 0.3397, 0.6284], ["Ga", 0.3344, 0.6707, 0.6259], ["Ga", 0.3355, 0.1711, 0.6202], ["Ga", 0.5081, 0.5102, 0.6303], ["Ga", 0.6689, 0.8482, 0.6275], ["Ga", 0.493, 0.0001, 0.6274], ["Ga", 0.6708, 0.3353, 0.6267], ["Ga", 0.8331, 0.6708, 0.6261], ["Ga", 0.8439, 0.1728, 0.6274], ["N", 0.1688, 0.6747, 0.6127], ["N", 0.3296, 0.0018, 0.6119], ["N", 0.1677, 0.1717, 0.6134], ["N", 0.3384, 0.5021, 0.6138], ["N", 0.498, 0.8385, 0.6118], ["N", 0.5034, 0.34, 0.6135], ["N", 0.668, 0.6768, 0.6132], ["N", 0.8397, 0.0063, 0.6122], ["N", 0.6685, 0.1657, 0.6141], ["N", 0.8341, 0.5035, 0.6121], ["N", 0.0027, 0.8386, 0.6137], ["N", 0.0046, 0.34, 0.6121], ["Ga", 0.1669, 0.668, 0.5694], ["Ga", 0.3324, 0.9979, 0.5683], ["Ga", 0.1646, 0.1672, 0.5688], ["Ga", 0.3343, 0.5, 0.5698], ["Ga", 0.4999, 0.8338, 0.5689], ["Ga", 0.5023, 0.3366, 0.5687], ["Ga", 0.6666, 0.6684, 0.5696], ["Ga", 0.834, 0.0005, 0.5691], ["Ga", 0.6673, 0.1659, 0.5697], ["Ga", 0.8343, 0.5008, 0.5689], ["Ga", 0.0009, 0.8342, 0.5697], ["Ga", 0.0005, 0.3343, 0.5691], ["N", 0.0, 0.5, 0.5545], ["N", 0.1667, 0.8333, 0.5545], ["N", 0.0, 0.0, 0.5545], ["N", 0.1667, 0.3333, 0.5545], ["N", 0.3333, 0.6667, 0.5545], ["N", 0.3333, 0.1667, 0.5545], ["N", 0.5, 0.5, 0.5545], ["N", 0.6667, 0.8333, 0.5545], ["N", 0.5, 0.0, 0.5545], ["N", 0.6667, 0.3333, 0.5545], ["N", 0.8333, 0.6667, 0.5545], ["N", 0.8333, 0.1667, 0.5545], ["Ga", 0.0, 0.5, 0.5108], ["Ga", 0.1667, 0.8333, 0.5108], ["Ga", 0.0, 0.0, 0.5108], ["Ga", 0.1667, 0.3333, 0.5108], ["Ga", 0.3333, 0.6667, 0.5108], ["Ga", 0.3333, 0.1667, 0.5108], ["Ga", 0.5, 0.5, 0.5108], ["Ga", 0.6667, 0.8333, 0.5108], ["Ga", 0.5, 0.0, 0.5108], ["Ga", 0.6667, 0.3333, 0.5108], ["Ga", 0.8333, 0.6667, 0.5108], ["Ga", 0.8333, 0.1667, 0.5108], ["N", 0.1667, 0.6667, 0.4965], ["N", 0.3333, 1.0, 0.4965], ["N", 0.1667, 0.1667, 0.4965], ["N", 0.3333, 0.5, 0.4965], ["N", 0.5, 0.8333, 0.4965], ["N", 0.5, 0.3333, 0.4965], ["N", 0.6667, 0.6667, 0.4965], ["N", 0.8333, 1.0, 0.4965], ["N", 0.6667, 0.1667, 0.4965], ["N", 0.8333, 0.5, 0.4965], ["N", 0.0, 0.8333, 0.4965], ["N", 1.0, 0.3333, 0.4965], ["Ga", 0.1667, 0.6667, 0.4528], ["Ga", 0.3333, 1.0, 0.4528], ["Ga", 0.1667, 0.1667, 0.4528], ["Ga", 0.3333, 0.5, 0.4528], ["Ga", 0.5, 0.8333, 0.4528], ["Ga", 0.5, 0.3333, 0.4528], ["Ga", 0.6667, 0.6667, 0.4528], ["Ga", 0.8333, 1.0, 0.4528], ["Ga", 0.6667, 0.1667, 0.4528], ["Ga", 0.8333, 0.5, 0.4528], ["Ga", 0.0, 0.8333, 0.4528], ["Ga", 1.0, 0.3333, 0.4528], ["N", 0.0, 0.5, 0.4385], ["N", 0.1667, 0.8333, 0.4385], ["N", 0.0, 0.0, 0.4385], ["N", 0.1667, 0.3333, 0.4385], ["N", 0.3333, 0.6667, 0.4385], ["N", 0.3333, 0.1667, 0.4385], ["N", 0.5, 0.5, 0.4385], ["N", 0.6667, 0.8333, 0.4385], ["N", 0.5, 0.0, 0.4385], ["N", 0.6667, 0.3333, 0.4385], ["N", 0.8333, 0.6667, 0.4385], ["N", 0.8333, 0.1667, 0.4385], ["Ga", 0.0, 0.5, 0.3948], ["Ga", 0.1667, 0.8333, 0.3948], ["Ga", 0.0, 0.0, 0.3948], ["Ga", 0.1667, 0.3333, 0.3948], ["Ga", 0.3333, 0.6667, 0.3948], ["Ga", 0.3333, 0.1667, 0.3948], ["Ga", 0.5, 0.5, 0.3948], ["Ga", 0.6667, 0.8333, 0.3948], ["Ga", 0.5, 0.0, 0.3948], ["Ga", 0.6667, 0.3333, 0.3948], ["Ga", 0.8333, 0.6667, 0.3948], ["Ga", 0.8333, 0.1667, 0.3948], ["N", 0.1667, 0.6667, 0.3805], ["N", 0.3333, 1.0, 0.3805], ["N", 0.1667, 0.1667, 0.3805], ["N", 0.3333, 0.5, 0.3805], ["N", 0.5, 0.8333, 0.3805], ["N", 0.5, 0.3333, 0.3805], ["N", 0.6667, 0.6667, 0.3805], ["N", 0.8333, 1.0, 0.3805], ["N", 0.6667, 0.1667, 0.3805], ["N", 0.8333, 0.5, 0.3805], ["N", 0.0, 0.8333, 0.3805], ["N", 1.0, 0.3333, 0.3805], ["H", 0.3333, 1.0, 0.3577], ["H", 0.1667, 0.1667, 0.3577], ["H", 0.3333, 0.5, 0.3577], ["H", 0.5, 0.8333, 0.3577], ["H", 0.6667, 0.6667, 0.3577], ["H", 0.6667, 0.1667, 0.3577], ["H", 0.8333, 0.5, 0.3577], ["H", 0.0, 0.8333, 0.3577], ["H", 1.0, 0.3333, 0.3577], ["Ga", 0.9964, 0.4967, 0.0004], ["Ga", 0.1685, 0.8355, 0.9986], ["Ga", 0.9956, 0.9914, 0.9988], ["Ga", 0.1655, 0.3295, 0.0066], ["Ga", 0.3292, 0.6622, 0.9977], ["Ga", 0.3406, 0.1653, 0.9987], ["Ga", 0.4985, 0.4934, 0.0001], ["Ga", 0.6625, 0.8239, 0.9982], ["Ga", 0.4992, 0.9958, 0.9991], ["Ga", 0.6681, 0.3291, 0.9999], ["Ga", 0.8286, 0.6578, 0.0014], ["Ga", 0.8269, 0.158, 0.9979], ["N", 0.1657, 0.6656, 0.0133], ["N", 0.334, 0.9977, 0.0143], ["N", 0.1676, 0.1614, 0.0124], ["N", 0.332, 0.4981, 0.0142], ["N", 0.4972, 0.8271, 0.0129], ["N", 0.5018, 0.3303, 0.0148], ["N", 0.6612, 0.661, 0.015], ["N", 0.8298, 0.9936, 0.0133], ["N", 0.6643, 0.1613, 0.0143], ["N", 0.8316, 0.4937, 0.0155], ["N", 1.0, 0.8282, 0.0142], ["N", 0.9963, 0.3268, 0.0138], ["Ga", 0.167, 0.6674, 0.0572], ["Ga", 0.3337, 0.9994, 0.0576], ["Ga", 0.167, 0.1639, 0.0579], ["Ga", 0.3351, 0.5021, 0.0584], ["Ga", 0.5001, 0.8328, 0.057], ["Ga", 0.5008, 0.3331, 0.0579], ["Ga", 0.666, 0.6666, 0.058], ["Ga", 0.8322, 0.9989, 0.057], ["Ga", 0.666, 0.1659, 0.0575], ["Ga", 0.8326, 0.4991, 0.0583], ["Ga", 0.0004, 0.8323, 0.0576], ["Ga", 0.9974, 0.3323, 0.0582], ["N", 0.0, 0.5, 0.0723], ["N", 0.1667, 0.8333, 0.0723], ["N", 0.0, 0.0, 0.0723], ["N", 0.1667, 0.3333, 0.0723], ["N", 0.3333, 0.6667, 0.0723], ["N", 0.3333, 0.1667, 0.0723], ["N", 0.5, 0.5, 0.0723], ["N", 0.6667, 0.8333, 0.0723], ["N", 0.5, 0.0, 0.0723], ["N", 0.6667, 0.3333, 0.0723], ["N", 0.8333, 0.6667, 0.0723], ["N", 0.8333, 0.1667, 0.0723], ["Ga", 0.0, 0.5, 0.1161], ["Ga", 0.1667, 0.8333, 0.1161], ["Ga", 0.0, 0.0, 0.1161], ["Ga", 0.1667, 0.3333, 0.1161], ["Ga", 0.3333, 0.6667, 0.1161], ["Ga", 0.3333, 0.1667, 0.1161], ["Ga", 0.5, 0.5, 0.1161], ["Ga", 0.6667, 0.8333, 0.1161], ["Ga", 0.5, 0.0, 0.1161], ["Ga", 0.6667, 0.3333, 0.1161], ["Ga", 0.8333, 0.6667, 0.1161], ["Ga", 0.8333, 0.1667, 0.1161], ["N", 0.1667, 0.6667, 0.1304], ["N", 0.3333, 1.0, 0.1304], ["N", 0.1667, 0.1667, 0.1304], ["N", 0.3333, 0.5, 0.1304], ["N", 0.5, 0.8333, 0.1304], ["N", 0.5, 0.3333, 0.1304], ["N", 0.6667, 0.6667, 0.1304], ["N", 0.8333, 1.0, 0.1304], ["N", 0.6667, 0.1667, 0.1304], ["N", 0.8333, 0.5, 0.1304], ["N", 0.0, 0.8333, 0.1304], ["N", 1.0, 0.3333, 0.1304], ["Ga", 0.1667, 0.6667, 0.1741], ["Ga", 0.3333, 1.0, 0.1741], ["Ga", 0.1667, 0.1667, 0.1741], ["Ga", 0.3333, 0.5, 0.1741], ["Ga", 0.5, 0.8333, 0.1741], ["Ga", 0.5, 0.3333, 0.1741], ["Ga", 0.6667, 0.6667, 0.1741], ["Ga", 0.8333, 1.0, 0.1741], ["Ga", 0.6667, 0.1667, 0.1741], ["Ga", 0.8333, 0.5, 0.1741], ["Ga", 0.0, 0.8333, 0.1741], ["Ga", 1.0, 0.3333, 0.1741], ["N", 0.0, 0.5, 0.1884], ["N", 0.1667, 0.8333, 0.1884], ["N", 0.0, 0.0, 0.1884], ["N", 0.1667, 0.3333, 0.1884], ["N", 0.3333, 0.6667, 0.1884], ["N", 0.3333, 0.1667, 0.1884], ["N", 0.5, 0.5, 0.1884], ["N", 0.6667, 0.8333, 0.1884], ["N", 0.5, 0.0, 0.1884], ["N", 0.6667, 0.3333, 0.1884], ["N", 0.8333, 0.6667, 0.1884], ["N", 0.8333, 0.1667, 0.1884], ["Ga", 0.0, 0.5, 0.2321], ["Ga", 0.1667, 0.8333, 0.2321], ["Ga", 0.0, 0.0, 0.2321], ["Ga", 0.1667, 0.3333, 0.2321], ["Ga", 0.3333, 0.6667, 0.2321], ["Ga", 0.3333, 0.1667, 0.2321], ["Ga", 0.5, 0.5, 0.2321], ["Ga", 0.6667, 0.8333, 0.2321], ["Ga", 0.5, 0.0, 0.2321], ["Ga", 0.6667, 0.3333, 0.2321], ["Ga", 0.8333, 0.6667, 0.2321], ["Ga", 0.8333, 0.1667, 0.2321], ["N", 0.1667, 0.6667, 0.2464], ["N", 0.3333, 1.0, 0.2464], ["N", 0.1667, 0.1667, 0.2464], ["N", 0.3333, 0.5, 0.2464], ["N", 0.5, 0.8333, 0.2464], ["N", 0.5, 0.3333, 0.2464], ["N", 0.6667, 0.6667, 0.2464], ["N", 0.8333, 1.0, 0.2464], ["N", 0.6667, 0.1667, 0.2464], ["N", 0.8333, 0.5, 0.2464], ["N", 0.0, 0.8333, 0.2464], ["N", 1.0, 0.3333, 0.2464], ["H", 0.3333, 1.0, 0.2692], ["H", 0.1667, 0.1667, 0.2692], ["H", 0.3333, 0.5, 0.2692], ["H", 0.5, 0.8333, 0.2692], ["H", 0.6667, 0.6667, 0.2692], ["H", 0.6667, 0.1667, 0.2692], ["H", 0.8333, 0.5, 0.2692], ["H", 0.0, 0.8333, 0.2692], ["H", 1.0, 0.3333, 0.2692], ["O", 0.4981, 0.8977, 0.7145], ["Hf", 0.3657, 0.0105, 0.9314], ["Hf", 0.9086, 0.0465, 0.8751], ["O", 0.4651, 0.457, 0.9599], ["Ho", 0.5781, 0.2034, 0.8686], ["O", 0.6557, 0.8946, 0.6661], ["O", 0.5178, 0.0156, 0.839], ["O", 0.9001, 0.2, 0.7865], ["O", 0.0101, 0.0181, 0.6701], ["Ho", 0.1461, 0.6568, 0.9337], ["O", 0.5654, 0.4462, 0.731], ["O", 0.4122, 0.1992, 0.9037], ["O", 0.8145, 0.8239, 0.7859], ["O", 0.8362, 0.157, 0.8974], ["Ho", 0.8485, 0.3317, 0.9283], ["Hf", 0.8382, 0.8023, 0.9377], ["O", 0.3054, 0.4075, 0.8298], ["Hf", 0.0874, 0.267, 0.8067], ["O", 0.2129, 0.2486, 0.7246], ["O", 0.6909, 0.7657, 0.7305], ["O", 0.4781, 0.5688, 0.7834], ["Hf", 0.1357, 0.4475, 0.8692], ["O", 0.2397, 0.6914, 0.7837], ["Hf", 0.0992, 0.68, 0.7555], ["O", 0.66, 0.929, 0.7866], ["O", 0.2746, 0.4294, 0.8952], ["O", 0.7973, 0.6388, 0.9619], ["O", 0.5166, 0.0272, 0.8997], ["O", 0.4035, 0.0982, 0.7299], ["Hf", 0.3098, 0.5937, 0.8094], ["O", 0.5526, 0.5329, 0.6712], ["Ho", 0.4443, 0.5967, 0.9257], ["O", 0.4583, 0.016, 0.6675], ["O", 0.7538, 0.2841, 0.8346], ["O", 0.0645, 0.2366, 0.8535], ["O", 0.1986, 0.8538, 0.9569], ["Hf", 0.699, 0.4949, 0.692], ["O", 0.9799, 0.9623, 0.9587], ["O", 0.979, 0.998, 0.7306], ["O", 0.766, 0.0049, 0.8405], ["O", 0.808, 0.153, 0.9577], ["Hf", 0.5437, 0.3591, 0.9332], ["Hf", 0.0145, 0.1726, 0.6978], ["O", 0.9123, 0.7237, 0.9059], ["Hf", 0.4168, 0.8407, 0.8676], ["O", 0.866, 0.1758, 0.6684], ["Hf", 0.3574, 0.4253, 0.7468], ["Ho", 0.0789, 0.8419, 0.8743], ["O", 0.9354, 0.6363, 0.8476], ["O", 0.7875, 0.8929, 0.9031], ["O", 0.655, 0.8024, 0.9562], ["O", 0.1568, 0.3362, 0.6698], ["Ho", 0.7516, 0.5771, 0.8762], ["O", 0.4863, 0.7531, 0.8307], ["Hf", 0.6867, 0.8105, 0.8216], ["Hf", 0.8621, 0.2903, 0.748], ["O", 0.7166, 0.3087, 0.7228], ["Ho", 0.8989, 0.4872, 0.8141], ["O", 0.3367, 0.661, 0.6666], ["Hf", 0.6872, 0.1012, 0.8121], ["Hf", 0.7866, 0.94, 0.752], ["O", 0.025, 0.5173, 0.6669], ["Hf", 0.1683, 0.5171, 0.6919], ["Ho", 0.5261, 0.7247, 0.6957], ["O", 0.89, 0.8672, 0.8448], ["O", 0.0952, 0.049, 0.8848], ["O", 0.3081, 0.637, 0.9565], ["O", 0.0359, 0.4846, 0.9], ["O", 0.6657, 0.4358, 0.7883], ["O", 0.2551, 0.8398, 0.8975], ["O", 0.3471, 0.5497, 0.7186], ["O", 0.7046, 0.3765, 0.8997], ["O", 0.4697, 0.2975, 0.8462], ["Hf", 0.4996, 0.4298, 0.813], ["O", 0.6422, 0.6073, 0.8346], ["O", 0.6723, 0.3356, 0.6674], ["Ho", 0.6617, 0.0963, 0.6895], ["O", 0.6754, 0.3305, 0.9585], ["O", 0.9903, 0.4924, 0.9598], ["O", 0.5826, 0.5297, 0.9077], ["O", 0.3794, 0.1674, 0.9586], ["Ho", 0.7446, 0.6257, 0.7606], ["Ho", 0.986, 0.8313, 0.6973], ["O", 0.0875, 0.0819, 0.7941], ["O", 0.3905, 0.2757, 0.7747], ["O", 0.2577, 0.6441, 0.8546], ["O", 0.151, 0.8756, 0.7348], ["O", 0.9553, 0.4798, 0.7657], ["O", 0.1976, 0.6877, 0.7169], ["O", 0.4958, 0.9841, 0.9576], ["O", 0.0253, 0.351, 0.7194], ["O", 0.2087, 0.4077, 0.7765], ["O", 0.0804, 0.4464, 0.8229], ["Hf", 0.3276, 0.907, 0.7044], ["O", 0.8089, 0.1002, 0.7255], ["Ho", 0.2012, 0.0855, 0.7512], ["Ho", 0.2788, 0.2523, 0.873], ["Ho", 0.6646, 0.9796, 0.9263], ["O", 0.8354, 0.6666, 0.6672], ["O", 0.6588, 0.1859, 0.774], ["O", 0.497, 0.7795, 0.8982], ["O", 0.8615, 0.6271, 0.7229], ["Hf", 0.5553, 0.266, 0.7525], ["Hf", 0.0097, 0.8801, 0.8101], ["O", 0.9693, 0.7098, 0.7845], ["O", 0.1715, 0.8616, 0.6714], ["O", 0.1743, 0.9201, 0.8316]]}, "definitions": "The barrier for holes is the channel's valence edge less the insulator's, and that for electrons is the insulator's conduction edge less the channel's. By our own rule, the glass's valence edge passes over one filled level for every 20 anions, which in oxides usually puts it 0.2 to 0.7 eV under the highest, and with nitrogen can put it further. Its conduction edge passes over up to as many empty levels that are spread over fewer than ten atoms.", "run_times": ["r²SCAN and HSE06 on the channel's crystal in our DFT code (4 atoms): 11 s on 16 vCPUs (Intel Xeon).", "melt, quench and vibrations of the glass with PET-MAD, 6 runs (98 atoms): 1,258 to 1,694 s each on 4 vCPUs (AMD EPYC).", "r²SCAN relaxation of the glass in our DFT code, 6 runs (98 atoms): 196 to 528 s each on 16 vCPUs (AMD EPYC, Intel Xeon).", "levels of the glass in our DFT code, once with HSE06 and twice with dielectric-dependent PBE0, 6 runs (98 atoms): 441 to 829 s each on 16 vCPUs (AMD EPYC, Intel Xeon).", "melt and quench of the insulator on the channel with PET-MAD, 10 runs (275 atoms): 1,005 to 2,086 s each on 16 vCPUs (AMD EPYC, Intel Xeon).", "r²SCAN relaxation of the stack in our DFT code, 10 runs (365 atoms): 457 to 1,437 s each on 16 vCPUs (Intel Xeon)."]}